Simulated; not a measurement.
{"film": "amorphous In–Zn oxide (In:Zn = 1:5)", "defect": "an added O₂ molecule", "series": "O₂ molecules in amorphous In–Zn oxide (In:Zn = 1:5), from site to site", "method": "Plane-wave PAW DFT in our DFT code, at the one k-point (¼, ¼, ¼) and at the film's own fixed lattice. r²SCAN found the structures, with the middle of a smooth cutoff at 330 eV in the searches and then at 540 eV. HSE06, DD-PBE0 and HISS are single points at those structures, at 510 eV. DD-PBE0 has 1/ε∞ = 0.253 of exact exchange, by the film's calculated ε∞, and HISS is a double range-separated hybrid. An even number of electrons was relaxed without spin, and then tested for a lower magnetic state in r²SCAN, but not in the hybrids. \"HSE06, relaxed\" is no single point, but has each structure converged again in HSE06. At each charge DFT relaxed starting structures about the site. Where a first round of those gave a form of the wanted sort, with an even number of electrons, a learned potential proposed more. The lowest form of that sort was taken, which needn't be the lowest in the cell. Where hops were searched, it then settled, step by step, into any lower minimum that it reaches with its charge kept, either over less than 0.2 eV or, if that minimum is no hop away, by a way no higher than its lowest hop. The film wasn't annealed about it. The two added O stay bonded: as a molecule at 0, a superoxide at −1 and a peroxide at −2. Unlike other even forms, the molecule was relaxed with spin, as a triplet, and has to keep at least 1.4 of its spin of 2 on its own atoms. Two separate added O may lie lower, and so may the charge −4, as two oxide ions. The first starts lay within about 3.5 Å of the chosen O, and were followed wherever they relaxed to. No dispersion correction was added, which would lower a molecule's energy in the film. Its turning and rattling are treated as harmonic vibrations, which is crude in a wide void. A formation energy has the Fermi level at the same method's conduction edge, counts O from ½O₂ at rest, and has Kumagai and Oba's correction for a charge's images. A level (q/q′) is the Fermi level at which those charges' lowest forms tie. Unless they say otherwise, levels are counted from the same method's conduction edge in the perfect cell, with its atoms at rest, so a positive one is in the band. The valence edge is that cell's highest filled level, and a level under it means that the holes would rather be in the band. Two charges' forms may lie at different places, and what is calculated from both then includes the energy of that move. The edges are from a 2×2×2 mesh through Γ. Electrons that spread over more than a quarter of the atoms are the band's, and give no value. Atoms' charges and spins, lengths and harmonic wavenumbers are r²SCAN's, the last with all but the defect's own atoms held. A free energy adds the ideal gases, those atoms' modes and an O₂'s spin states, less the chosen O's three modes for each O of the film that those atoms include or replace, and no other change in the film's vibrations or edges. To see whether the glass itself had relaxed, each of r²SCAN's forms was undone and relaxed, which can miss a gain. A form one hop away wasn't, and may include one. It's the end of a hop that was recorded, and others may end lower. In, Ga and Zn count as bonded to O, F or N within 2.65, 2.35 and 2.5 Å, and to Cl within 0.35 more. Two anions are bonded within 2.1 Å, or 2.3 with Cl. A metal's count of O leaves out an added O₂. Its bond to O is broken or made if it passes that length by 0.15 Å on both sides. Coordinates are in Å from the middle of the defect's anions, or from the O that has most of a lone hole, as are a form's distances to the chosen site and to other forms. The film's change leaves out any atom that is added or taken out, with its bonds.", "film's_making": "The film is modelled by 6 cubic, periodic and stoichiometric cells of 150 atoms, with no surface and no hydrogen of their own. A learned potential cooled each from a melt, at 30 K/ps from 1,900 to 700 K, at no pressure. Most compositions were cooled more slowly, but those like this one then tend to crystallise. 2 more of this film's cells were dropped for beginning to crystallise. r²SCAN relaxed the cells to zero pressure, though a cube keeps a shear stress of about 1 GPa, and aged them: it put a vacancy (neutral, and +2) or a proton at each O, or a hydride beside each metal atom, relaxed, undid that and relaxed again, and kept any form that was over 0.04 eV lower with no O–O or metal–metal bond. A wider search can still find lower ones. A sputtered or ALD film isn't made so, and its structure may differ.", "known_errors": "At 30 sites of ten such defects in three compositions, r²SCAN's search was repeated with up to twice the starts and other random shakes. Of their 55 forms, 51 kept their energy within 0.05 eV. The other four differed by 0.3 to 0.5 eV (20 to 35% of r²SCAN's mean gap), two each way, so a search can miss a lower form. In cells four times as large, relaxed again in r²SCAN at the lower cutoff and with no new search, 55 formation energies moved by 0.13 eV, and 39 levels by 0.12 (root mean squares; both about 9% of that gap). Those of charged added O, of two holes and of two trapped electrons moved by up to 0.5. At the same structures, 16 r²SCAN levels differed in VASP by 0.04 eV, and 47 formation energies by 0.08 (root mean squares; 3 and 6% of that gap). From each method's conduction edge, 27 two-electron levels of added O, and of N, F or Cl in an O's place, lay on average 0.60 eV higher in r²SCAN than in the RPA with G₀W₀'s edge, and 0.42 higher in HSE06 (20 and 14% of G₀W₀'s gap). DD-PBE0's and HISS's differed from the RPA's by 2 and 4% of it (root mean squares).", "lab_check": "No energy or level of this defect in an amorphous film was compared with a measurement, so those and their trends with composition are unchecked. We found no sound measured energy of a peroxide of In, Ga or Zn. In crystals, the enthalpies of making Li₂O₂, SrO₂ and BaO₂ from their metals' oxides and O₂ were compared with measured ones, at 298 K and with r²SCAN's harmonic modes. HSE06's were too high by 0.29 eV for each added O (a root mean square; 49% of their size), which misses our bar of 0.2 eV, DD-PBE0's by 49%, HISS's by 41% and r²SCAN's by 27%. HSE06's changes between metals were off by 17% of the measured changes, within our bar of 50%. HSE06's gap of amorphous InGaZnO₄ is 21% under measured ones, and DD-PBE0's and HISS's are 8 to 9% over.", "cell": {"atoms": "In12 Zn60 O78", "side_Å": 12.29, "film's_density_g/cm³": 5.92}, "site": "cell 4, site 77, an O that was chosen beside its cell's widest void", "cell's_gap_eV": {"r²SCAN": 0.86, "HSE06": 1.97, "DD-PBE0": 2.69, "HISS": 2.86, "HSE06, relaxed": 2.02}, "calculated_static_permittivity_in_the_correction": 12.1, "charges": [{"charge": "0", "starting_structures": "28, of which 9 shared their charge with a band, or had another spin on the molecule", "it_is": "a triplet O₂ molecule", "bonds": ["O–O at 1.227 Å"], "its_anions": [{"atom": "O", "its_metals_(and_how_many_O_each_has)": "none", "Bader_charge_e": -0.1, "spin": 0.86}, {"atom": "O", "its_metals_(and_how_many_O_each_has)": "Zn at 2.27 Å (4 O)", "Bader_charge_e": -0.15, "spin": 0.8}], "from_the_chosen_site_Å": 2.74, "film's_change": {"furthest_move": "O by 1.30 Å", "move_over_0.5_Å": "2 O", "bonds_broken": "4 Zn–O", "bonds_made": "1 Zn–O"}, "its_own_atoms'_wavenumbers_cm⁻¹": [1402, 257, 229, 185, 157, 130], "formation_energy_eV": {"r²SCAN": 1.13, "HSE06": 1.77, "DD-PBE0": 1.76, "HISS": 1.7, "HSE06, relaxed": 1.69}, "to_add_for_a_free_energy_eV": {"against": "0.2 bar of O₂", "100 °C": 0.66}}, {"charge": "−1", "starting_structures": "14, of which 5 shared their charge with a band, or had another spin on the molecule", "it_is": "a superoxide ion", "bonds": ["O–O at 1.332 Å"], "its_anions": [{"atom": "O", "its_metals_(and_how_many_O_each_has)": "Zn at 2.13 Å (3 O), In at 2.60 Å (5 O)", "Bader_charge_e": -0.42, "spin": 0.45}, {"atom": "O", "its_metals_(and_how_many_O_each_has)": "Zn at 2.08 Å (4 O)", "Bader_charge_e": -0.42, "spin": 0.42}], "from_the_chosen_site_Å": 2.84, "film's_change": {"furthest_move": "O by 1.53 Å", "move_over_0.5_Å": "5 O", "bonds_broken": "6 Zn–O", "bonds_made": "1 In–O and 2 Zn–O"}, "atoms_within_3.5_Å_xyz": "O -0.05 0.15 -0.65; O 0.05 -0.15 0.65; Zn -1.51 1.70 -0.66; Zn 0.34 -2.14 1.16; In 1.75 -1.11 -2.04; O -2.37 -0.55 -1.62; O 1.95 -2.17 -0.25; Zn 1.35 2.47 -0.84; O -2.17 1.70 1.25; O 1.97 1.07 -2.05; O 2.21 1.88 0.91; O -0.63 -1.42 2.77; O -0.31 3.25 -0.15; O -0.69 -3.24 -0.07; In -1.75 0.31 2.80; Zn -2.00 -2.42 -1.25; Zn 1.76 1.32 2.69", "its_own_atoms'_wavenumbers_cm⁻¹": [1126, 412, 288, 239, 189, 133], "highest_filled_Kohn–Sham_level,_where_it's_over_the_valence_edge_and_lies_at_the_defect,_from_the_conduction_edge_eV": {"r²SCAN": -0.63, "HSE06, relaxed": -1.75}, "formation_energy_eV": {"r²SCAN": 0.54, "HSE06": 0.86, "DD-PBE0": 0.52, "HISS": 0.25, "HSE06, relaxed": 0.81}, "of_which_the_images'_correction_in_r²SCAN_eV": 0.1, "to_add_for_a_free_energy_eV": {"against": "0.2 bar of O₂", "100 °C": 0.69}}, {"charge": "−2", "starting_structures": "40", "it_is": "a peroxide ion", "bonds": ["O–O at 1.484 Å"], "its_anions": [{"atom": "O", "its_metals_(and_how_many_O_each_has)": "Zn at 1.97 Å (3 O), Zn at 1.98 Å (3 O)", "Bader_charge_e": -0.72}, {"atom": "O", "its_metals_(and_how_many_O_each_has)": "Zn at 2.13 Å (5 O), In at 2.19 Å (5 O), Zn at 2.37 Å (4 O)", "Bader_charge_e": -0.71}], "from_the_chosen_site_Å": 3.5, "film's_change": {"furthest_move": "O by 1.67 Å", "move_over_0.5_Å": "5 O and 4 Zn", "bonds_broken": "4 Zn–O", "bonds_made": "1 In–O and 3 Zn–O"}, "its_own_atoms'_wavenumbers_cm⁻¹": [870, 535, 457, 261, 235, 171], "highest_filled_Kohn–Sham_level,_where_it's_over_the_valence_edge_and_lies_at_the_defect,_from_the_conduction_edge_eV": {"HSE06, relaxed": -1.37}, "formation_energy_eV": {"r²SCAN": -0.11, "HSE06": -0.11, "DD-PBE0": -0.77, "HISS": -1.23, "HSE06, relaxed": -0.17}, "of_which_the_images'_correction_in_r²SCAN_eV": 0.42, "to_add_for_a_free_energy_eV": {"against": "0.2 bar of O₂"}}], "between_the_charges'_forms_in_r²SCAN_Å": {"0 and −1": 0.7, "0 and −2": 2.2, "−1 and −2": 1.5}, "levels_from_the_conduction_edge_eV": {"(0/−2)": {"r²SCAN": -0.62, "HSE06": -0.94, "DD-PBE0": -1.26, "HISS": -1.46, "HSE06, relaxed": -0.93}, "(0/−1)": {"r²SCAN": -0.59, "HSE06": -0.92, "DD-PBE0": -1.24, "HISS": -1.45, "HSE06, relaxed": -0.88}, "(−1/−2)": {"r²SCAN": -0.65, "HSE06": -0.97, "DD-PBE0": -1.28, "HISS": -1.48, "HSE06, relaxed": -0.98}}, "correlation_energy_U,_the_second_electron's_level_less_the_first's_eV": {"r²SCAN": -0.05, "HSE06": -0.05, "DD-PBE0": -0.05, "HISS": -0.03, "HSE06, relaxed": -0.1}, "stablest_of_these_charges_at_the_conduction_edge,_before_any_hop": {"r²SCAN": "−2", "HSE06": "−2", "DD-PBE0": "−2", "HISS": "−2", "HSE06, relaxed": "−2"}, "those_methods_agree_on_it": true, "note_on_the_runs": "A run of rough relaxations has up to four, with the time of all and the steps of the longest.", "run_times": ["rough r²SCAN relaxations of a search, in our DFT code, 7 runs (152 atoms): 533 to 1,245 s each on 8 vCPUs (AMD EPYC, Intel Xeon).", "rough r²SCAN relaxations of a search, in our DFT code, 32 runs (150 to 152 atoms): 74 to 1,581 s each on 4 vCPUs (AMD EPYC, Intel Xeon).", "relaxations with a learned potential, and not DFT, 2 runs (152 atoms): 6 s each on one shared H100.", "r²SCAN relaxation and single point, in our DFT code (152 atoms): 707 s on 16 vCPUs (AMD EPYC).", "single points in HSE06, DD-PBE0, HISS, with the search for lower states, in our DFT code, 3 runs (152 atoms): 36 to 328 s each on one H100.", "HSE06 relaxation and single point, in our DFT code, 3 runs (152 atoms): 35 to 98 s each on one H100.", "r²SCAN force constants by finite differences, in our DFT code, 4 runs (150 to 152 atoms): 384 to 2,031 s each on 8 vCPUs (Intel Xeon).", "r²SCAN relaxation and single point, in our DFT code, 2 runs (152 atoms): 363 to 441 s each on 8 vCPUs (AMD EPYC, Intel Xeon).", "the molecule O₂ in each method, in our DFT code (2 atoms): 44 s on one H200.", "rough r²SCAN relaxations of a search, in our DFT code (150 atoms): 9 s on one H200.", "r²SCAN relaxation and single point, in our DFT code (150 atoms): 10 s on one H200.", "single points in HSE06, DD-PBE0, HISS, with the search for lower states, in our DFT code (150 atoms): 34 s on one H200.", "HSE06 relaxation and single point, in our DFT code (150 atoms): 20 s on one H200.", "single points in r²SCAN, HSE06, DD-PBE0, HISS, with the search for lower states, in our DFT code (150 atoms): 89 s on one H200.", "single points in HSE06, with the search for lower states, in our DFT code (150 atoms): 38 s on one H200."]}